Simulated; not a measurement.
{"formula": "K2DyTmTe4", "space_group": "P2/m", "property": "effective masses", "method": {"name": "r²SCAN+rVV10 without spin–orbit coupling or phonons, as the bare bands' conductivity masses, averaged over each edge's carriers at 300 K", "program": "Our DFT code and BoltzTraP2 26.3.1", "known_error": "We have no test with 4f electrons in the core, and in our tests against HSE06 with spin–orbit coupling, r²SCAN's mean masses were 8% off for the electrons of 12 semiconductors and 13% off for the holes of nine, which were mostly too light."}, "notes": ["A carrier's mass is the harmonic mean over directions.", "The distance to the next band is the least at one k-point, among the states within 0.1 eV of the edge.", "Spin–orbit coupling on its heavy atoms can change the masses markedly.", "Real 4f levels, which are left out, can lie within the gap, and then take the place of a band edge.", "Coordinates of k are in the reciprocal axes of the conventional cell.", "The remaining notes are on the crystal's structure and ground state.", "Dy and Tm are calculated as trivalent, with their 4f electrons held in the core, so those moments and levels are left out. Their PAW files are pslibrary's, regenerated with an added f projector that was set by agreement with VASP.", "Tm's empty 4f level may really lie below the conduction band, and narrow the gap.", "The gap in r²SCAN+rVV10 is typically 20 to 30% too narrow, by our tests.", "With spin–orbit coupling a gap in r²SCAN+rVV10 is usually too narrow, so it needn't be nearer the real one than the gap without.", "The ground state's values with spin–orbit coupling are our DFT code's without it, plus the changes that VASP finds in r²SCAN, since our DFT code can't add it with our PAW files that hold 4f electrons in the core."], "caution": "The crystal's structure or ground state is in some doubt; see the notes after the results.", "values": {"electron_mass_mₑ": 0.5, "electron_masses_by_direction_mₑ": {"along b": 0.41, "at 3° from a": 0.43, "at 3° from the normal to the ab plane": 0.76}, "electron_density_of_states_mass_mₑ": 1.1, "effective_density_of_conduction_states_at_300_K_per_cm3": 3e+19, "conduction_bottom_at": "zone-boundary point k = (0.5, 0.5, −0.5)", "distance_to_the_next_conduction_band_eV": 0.01, "hole_mass_mₑ": 0.51, "hole_masses_by_direction_mₑ": {"along a": 0.36, "along b": 0.36, "normal to the ab plane": 2.3}, "hole_density_of_states_mass_mₑ": 0.99, "effective_density_of_valence_states_at_300_K_per_cm3": 2.5e+19, "valence_top_at": "Γ", "distance_to_the_next_valence_band_eV": 0.0}, "structure": {"cell": {"a": 7.672, "b": 4.428, "c": 8.491, "beta": 107.54}, "sites": [["K", "1a", 0, 0, 0], ["K", "1e", 0.5, 0.5, 0], ["Dy", "1f", 0, 0.5, 0.5], ["Tm", "1g", 0.5, 0, 0.5], ["Te", "2m", 0.2396, 0, 0.7107], ["Te", "2n", 0.266, 0.5, 0.2907]], "relaxed_in": "r²SCAN+rVV10", "starting_structure": "a calculated one from the Alexandria database"}, "ground_state": {"method": "r²SCAN+rVV10", "program": "our DFT code", "energy_above_hull_meV_per_atom": 0, "magnetic_order_without_4f_moments": "none"}, "notes_on_the_results": {"notes": ["The conduction band comes within 0.02 eV of its bottom at Γ too.", "Two bands meet at the valence top, to within 5 meV.", "The remaining notes are on the crystal's structure and ground state.", "The ground state's band edges weren't searched for again with spin–orbit coupling, so its gap with that may be too wide."]}, "run_times": {"this_property": ["Our DFT code, r²SCAN+rVV10 single point with band energies, 6 runs (8 atoms, 36 k-points): from 8 s (bands at 63 k-points) to 22 s (bands at 320 k-points) on 16 vCPUs (Intel Xeon), summing to 90 s.", "BoltzTraP2, band interpolation and Boltzmann transport (8 atoms, 5 bands, 647 irreducible k-points): 26 s on 4 vCPUs (AMD EPYC).", "Together these used 26 vCPU-minutes."]}}